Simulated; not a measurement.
{"material": "amorphous Al₁O₁.₀₉N₀.₂₇ on InGaAs₂", "family": "amorphous insulators on silicon, germanium and other cubic channels", "design": {"channel": "InGaAs2", "host": "Al", "guest": null, "share": 0.4, "nitrogen": 0.2}, "what": "one periodic stack of amorphous Al₁O₁.₀₉N₀.₂₇ and InGaAs₂(001), with two interfaces", "formula": "Al75Ga24In24As40N23O90", "method": "A stack is periodic, with two abrupt interfaces on InGaAs₂(001), and has no native oxide, interlayer, hydrogen or fixed charge. Both of the channel's faces end in Ga and In. The insulator has just enough extra anions to take the electrons of the faces' cut bonds. The channel is an unstrained, ordered cell of eight atoms, and not a random alloy. The insulator was melted and quenched between the faces by the learned potential PET-MAD, with every mass set to 25 u, under restraints that keep the channel whole, its back bonds free of anions, the anions apart and the film unpolarised. Then r²SCAN relaxed it for up to about eight steps at one k-point, with the channel's inner planes held, and lined up the two sides by the potentials at their atoms. The insulator's edges are medians over 6 cells of the glass alone, which PET-MAD quenched and r²SCAN relaxed. They are from PBE0 with 1/ε∞ of exact exchange, in one snapshot of PET-MAD's zero-point and 300 K vibrations. The channel's edges are HSE06's at r²SCAN's lattice, with the valence edge raised as spin–orbit coupling raises r²SCAN's. The code is our DFT code, but for the channel's lattice and spin–orbit shift and the glass's ε∞, which are VASP's.", "check_against_measurements": {"summary": "This method failed its check, against internal photoemission from one group on 12 channels and photoemission from seven groups on silicon. Between channels, a change in the insulator's conduction edge over the channel's valence edge was 0.68 eV off (root mean square), where 0.5 was allowed and predicting no change gives 0.70. A change of insulator was 0.69 eV off for electrons, against 0.64, and 0.87 for holes, against 0.92. Without silica, both were about twice as far off as predicting no change. Against internal photoemission, the conduction edges of insulators other than silica lay 0.5 eV too low on silicon, on average, and 0.5 eV too high on germanium. Barriers for holes were 0.7 eV too high on average, and Al₂O₃'s and HfO₂'s on silicon 0.9 to 2.3 eV too high. Nine of the alloy channels weren't compared, SiGe among them. The channel's gap, which the barrier for electrons subtracts, is unchecked, as are the density, the permittivity and the bonds.", "properties": {}}, "caveats": ["The potential feels no long-range field, and it sets where the ions near the interface end up, and so the interface's dipole. Melting eight pairs again in r²SCAN moved their mean barriers by up to 0.7 eV, and the standard errors leave that out.", "A stack has a gap if r²SCAN gives it over 0.3 eV at its one k-point. The others are averaged in, and the mean is unsound if they are the majority.", "By our own rule, a cell is partly crystallised if its cations' strongest Bragg peak is over half a perfect crystal's. Glassy ones have 0.15 to 0.4 of it, and some lie between.", "The hybrid's gaps of these glasses can miss those of real films by about 2 eV either way. Silica's is 9.9 eV against a measured 8.9 (Afanas'ev and Stesmans, 2000)."], "against_photoemission": "This very pair wasn't compared. In the check's Al₂O₃ on InGaAs₂, the insulator's conduction edge over the channel's valence edge is 0.27 eV below one group's measured value, and the barrier for holes is 1.33 eV above what follows from that group's gap of the insulator. Nitrogen moves the valence edge, and this design may miss by another amount.", "this_stack": {"electron_barrier_ev": 2.599, "hole_barrier_ev": 2.803, "r2scan_gap_at_one_k_point_ev": 1.38}, "mean_of_all_stacks": {"electron_barrier_ev": 2.731, "hole_barrier_ev": 2.672, "percent_with_a_gap": 90.0}, "partly_crystallised": false, "strongest_bragg_peak_of_the_cations": 0.145, "mean_atom_of_the_channel_faces": {"bonds_to_insulator_anions": 1.938, "bonds_to_insulator_cations": 0.438, "bonds_along_the_face": 0.0, "share_with_under_four_bonds": 0.188}, "largest_force_left_ev_angstrom": 0.106, "quench_ps": 13.8, "structure_from_learned_potential": {"lattice_angstrom": [[11.782, 0.0, 0.0], [0.0, 11.782, 0.0], [0.0, 0.0, 33.7]], "sites_fractional": [["Ga", 0.0403, 0.0375, 0.4388], ["In", 0.2727, 0.2644, 0.4406], ["Ga", 0.0024, 0.4789, 0.4444], ["In", 0.219, 0.7111, 0.4198], ["Ga", 0.4912, 0.0225, 0.434], ["In", 0.7221, 0.2148, 0.4419], ["Ga", 0.5105, 0.523, 0.4377], ["In", 0.7381, 0.724, 0.4339], ["As", 0.1193, 0.3707, 0.3944], ["As", 0.3847, 0.1413, 0.3895], ["As", 0.1092, 0.8816, 0.3929], ["As", 0.3942, 0.6231, 0.3885], ["As", 0.6193, 0.3747, 0.3956], ["As", 0.8893, 0.13, 0.3968], ["As", 0.6104, 0.8775, 0.3971], ["As", 0.8908, 0.6156, 0.3941], ["Ga", 0.9999, 0.2531, 0.3506], ["In", 0.2512, 0.0017, 0.3493], ["Ga", 0.9943, 0.7482, 0.3492], ["In", 0.246, 0.493, 0.3487], ["Ga", 0.5089, 0.2601, 0.3484], ["In", 0.7531, 0.0019, 0.352], ["Ga", 0.5045, 0.7576, 0.3485], ["In", 0.7502, 0.4968, 0.35], ["As", 0.1151, 0.125, 0.3059], ["As", 0.385, 0.375, 0.3059], ["As", 0.1151, 0.625, 0.3059], ["As", 0.385, 0.875, 0.3059], ["As", 0.6151, 0.125, 0.3059], ["As", 0.885, 0.375, 0.3059], ["As", 0.6151, 0.625, 0.3059], ["As", 0.885, 0.875, 0.3059], ["Ga", 0.0, 0.0, 0.2622], ["In", 0.25, 0.25, 0.2622], ["Ga", 0.0, 0.5, 0.2622], ["In", 0.25, 0.75, 0.2622], ["Ga", 0.5, 0.0, 0.2622], ["In", 0.75, 0.25, 0.2622], ["Ga", 0.5, 0.5, 0.2622], ["In", 0.75, 0.75, 0.2622], ["As", 0.1151, 0.375, 0.2185], ["As", 0.385, 0.125, 0.2185], ["As", 0.1151, 0.875, 0.2185], ["As", 0.385, 0.625, 0.2185], ["As", 0.6151, 0.375, 0.2185], ["As", 0.885, 0.125, 0.2185], ["As", 0.6151, 0.875, 0.2185], ["As", 0.885, 0.625, 0.2185], ["Ga", 0.0, 0.25, 0.1748], ["In", 0.25, 0.0, 0.1748], ["Ga", 0.0, 0.75, 0.1748], ["In", 0.25, 0.5, 0.1748], ["Ga", 0.5, 0.25, 0.1748], ["In", 0.75, 0.0, 0.1748], ["Ga", 0.5, 0.75, 0.1748], ["In", 0.75, 0.5, 0.1748], ["As", 0.1151, 0.125, 0.1311], ["As", 0.385, 0.375, 0.1311], ["As", 0.1151, 0.625, 0.1311], ["As", 0.385, 0.875, 0.1311], ["As", 0.6151, 0.125, 0.1311], ["As", 0.885, 0.375, 0.1311], ["As", 0.6151, 0.625, 0.1311], ["As", 0.885, 0.875, 0.1311], ["Ga", 0.9946, 0.0071, 0.0852], ["In", 0.2399, 0.2569, 0.0867], ["Ga", 0.0043, 0.4995, 0.0901], ["In", 0.2478, 0.7495, 0.0862], ["Ga", 0.4998, 1.0, 0.0901], ["In", 0.7471, 0.2564, 0.0846], ["Ga", 0.4978, 0.5076, 0.0875], ["In", 0.7409, 0.7607, 0.0864], ["As", 0.0995, 0.38, 0.0419], ["As", 0.3842, 0.123, 0.0503], ["As", 0.1185, 0.8844, 0.0414], ["As", 0.3795, 0.6244, 0.0403], ["As", 0.6058, 0.3885, 0.0425], ["As", 0.8884, 0.1353, 0.0356], ["As", 0.6076, 0.8898, 0.0401], ["As", 0.8903, 0.6314, 0.0494], ["Ga", 0.9806, 0.2793, 0.9847], ["In", 0.2764, 0.9936, 0.0001], ["Ga", 0.0099, 0.744, 0.0049], ["In", 0.2699, 0.4619, 0.0008], ["Ga", 0.4817, 0.2455, 0.0021], ["In", 0.6948, 0.0718, 0.0037], ["Ga", 0.4813, 0.7667, 0.9973], ["In", 0.7822, 0.4871, 0.0067], ["O", 0.1, 0.4385, 0.7743], ["N", 0.2371, 0.3261, 0.4995], ["O", 0.5616, 0.4603, 0.5469], ["Al", 0.0795, 0.8675, 0.5458], ["N", 0.4738, 0.9326, 0.7001], ["O", 0.0942, 0.2741, 0.6974], ["N", 0.2687, 0.6363, 0.5246], ["Al", 0.538, 0.2608, 0.8269], ["Al", 0.6966, 0.2492, 0.644], ["O", 0.7326, 0.5613, 0.7133], ["Al", 0.2996, 0.9646, 0.576], ["O", 0.695, 0.5538, 0.6079], ["O", 0.7433, 0.3737, 0.7685], ["Al", 0.3604, 0.8758, 0.8453], ["Al", 0.5196, 0.4354, 0.6809], ["O", 0.796, 0.9805, 0.8702], ["N", 0.7832, 0.0633, 0.6055], ["O", 0.2682, 0.2598, 0.7526], ["O", 0.4857, 0.9019, 0.8877], ["O", 0.6128, 0.6228, 0.4631], ["O", 0.5615, 0.7256, 0.7421], ["O", 0.5706, 0.6821, 0.9665], ["O", 0.9825, 0.6976, 0.6587], ["Al", 0.5982, 0.8868, 0.6678], ["O", 0.5928, 0.1186, 0.8393], ["O", 0.8025, 0.76, 0.7524], ["O", 0.3987, 0.0368, 0.4828], ["O", 0.1461, 0.5222, 0.6969], ["Al", 0.7391, 0.8433, 0.791], ["Al", 0.3102, 0.3777, 0.8627], ["Al", 0.5168, 0.1069, 0.509], ["O", 0.3035, 0.4261, 0.5603], ["N", 0.8783, 0.6018, 0.5627], ["Al", 0.9466, 0.7212, 0.7761], ["O", 0.208, 0.9129, 0.6784], ["Al", 0.8325, 0.2362, 0.7789], ["Al", 0.3849, 0.2113, 0.7198], ["Al", 0.4105, 0.3976, 0.7723], ["O", 0.0434, 0.1652, 0.537], ["Al", 0.8693, 0.9377, 0.5969], ["Al", 0.5474, 0.4825, 0.8827], ["Al", 0.1204, 0.2969, 0.7507], ["Al", 0.8226, 0.4988, 0.7524], ["Al", 0.8847, 0.8571, 0.8651], ["O", 0.5293, 0.1611, 0.7249], ["Al", 0.347, 0.9895, 0.672], ["Al", 0.6481, 0.5942, 0.9378], ["O", 0.7194, 0.7848, 0.6778], ["O", 0.3949, 0.5029, 0.8748], ["O", 0.0766, 0.807, 0.5961], ["Al", 0.8517, 0.588, 0.8437], ["O", 0.614, 0.4413, 0.9302], ["Al", 0.9421, 0.2728, 0.7017], ["Al", 0.5999, 0.7161, 0.5064], ["O", 0.0264, 0.5227, 0.9106], ["O", 0.3233, 0.5689, 0.6116], ["Al", 0.6015, 0.4435, 0.5943], ["Al", 0.2012, 0.2509, 0.6597], ["Al", 0.4776, 0.8599, 0.7503], ["O", 0.7097, 0.3416, 0.6034], ["O", 0.2748, 0.3847, 0.657], ["N", 0.3129, 0.0795, 0.948], ["O", 0.9381, 0.5899, 0.748], ["O", 0.5978, 0.6297, 0.8882], ["O", 0.0968, 0.5165, 0.5368], ["O", 0.8844, 0.4038, 0.7142], ["N", 0.1074, 0.7239, 0.7514], ["Al", 0.8646, 0.7995, 0.6581], ["Al", 0.6955, 0.3023, 0.9455], ["O", 0.491, 0.7454, 0.6389], ["N", 0.6561, 0.354, 0.6856], ["O", 0.2699, 0.119, 0.5473], ["Al", 0.5516, 0.7688, 0.8706], ["O", 0.161, 0.0007, 0.6001], ["O", 0.495, 0.422, 0.6292], ["N", 0.6366, 0.9465, 0.7694], ["O", 0.6143, 0.7284, 0.5604], ["Al", 0.3761, 0.9517, 0.9246], ["O", 0.8795, 0.8214, 0.8131], ["O", 0.3471, 0.3082, 0.9818], ["N", 0.0174, 0.7019, 0.9544], ["O", 0.9241, 0.5716, 0.4858], ["O", 0.2753, 0.918, 0.8874], ["Al", 0.7429, 0.6774, 0.5838], ["Al", 0.082, 0.5633, 0.7413], ["O", 0.1311, 0.229, 0.6159], ["N", 0.2258, 0.9034, 0.5263], ["O", 0.9893, 0.609, 0.821], ["Al", 0.8326, 0.3012, 0.5103], ["O", 0.0996, 0.5879, 0.6076], ["O", 0.7558, 0.7519, 0.4982], ["O", 0.4157, 0.7302, 0.8506], ["N", 0.1561, 0.1258, 0.4647], ["Al", 0.6392, 0.4585, 0.798], ["N", 0.1005, 0.2808, 0.9493], ["Al", 0.8835, 0.6883, 0.515], ["Al", 0.9107, 0.62, 0.9237], ["Al", 0.6972, 0.704, 0.7211], ["O", 0.5752, 0.1604, 0.6294], ["N", 0.9425, 0.9427, 0.6525], ["N", 0.4367, 0.4422, 0.476], ["O", 0.2173, 0.5097, 0.9438], ["O", 0.8706, 0.3783, 0.5531], ["Al", 0.3411, 0.7788, 0.5251], ["O", 0.6415, 0.8324, 0.8346], ["Al", 0.3004, 0.4707, 0.7016], ["O", 0.2071, 0.6954, 0.8928], ["O", 0.4683, 0.7779, 0.499], ["O", 0.8294, 0.3423, 0.9716], ["N", 0.8354, 0.7857, 0.6044], ["Al", 0.1218, 0.634, 0.5046], ["N", 0.3426, 0.7594, 0.7499], ["Al", 0.2287, 0.7318, 0.787], ["Al", 0.7836, 0.4549, 0.6791], ["O", 0.2763, 0.3047, 0.9042], ["O", 0.5455, 0.3098, 0.777], ["N", 0.4303, 0.5635, 0.6909], ["O", 0.6928, 0.332, 0.4914], ["O", 0.7591, 0.5616, 0.8006], ["Al", 0.1151, 0.6188, 0.6578], ["O", 0.4265, 0.3578, 0.7152], ["Al", 0.1573, 0.835, 0.8735], ["N", 0.6095, 0.1987, 0.9733], ["O", 0.7894, 0.5855, 0.9522], ["N", 0.6153, 0.3876, 0.8471], ["Al", 0.9353, 0.0647, 0.5183], ["O", 0.3906, 0.3225, 0.8236], ["Al", 0.2516, 0.0389, 0.4981], ["N", 0.9732, 0.3567, 0.4848], ["O", 0.8414, 0.2013, 0.6705], ["Al", 0.8195, 0.4567, 0.5945], ["Al", 0.4385, 0.6234, 0.7433], ["Al", 0.7531, 0.1202, 0.863], ["Al", 0.9747, 0.6859, 0.6007], ["Al", 0.6358, 0.0507, 0.7294], ["O", 0.8794, 0.4647, 0.6406], ["O", 0.2306, 0.6069, 0.8188], ["N", 0.8191, 0.224, 0.8305], ["N", 0.326, 0.1525, 0.6745], ["Al", 0.3317, 0.2684, 0.5435], ["O", 0.3856, 0.8637, 0.9689], ["O", 0.7362, 0.1658, 0.7459], ["Al", 0.2136, 0.5595, 0.5726], ["Al", 0.353, 0.413, 0.6117], ["O", 0.2219, 0.8334, 0.8248], ["Al", 0.3124, 0.4742, 0.5069], ["Al", 0.636, 0.2769, 0.7351], ["O", 0.971, 0.2375, 0.755], ["Al", 0.1089, 0.515, 0.8215], ["O", 0.973, 0.9722, 0.4807], ["O", 0.4702, 0.2464, 0.5207], ["O", 0.959, 0.9598, 0.5557], ["Al", 0.5497, 0.373, 0.5065], ["Al", 0.3807, 0.6543, 0.6503], ["O", 0.1653, 0.4271, 0.8592], ["O", 0.8341, 0.4682, 0.8722], ["Al", 0.4227, 0.1584, 0.6286], ["O", 0.1311, 0.5927, 0.4545], ["Al", 0.5749, 0.9753, 0.8188], ["Al", 0.2556, 0.2233, 0.947], ["Al", 0.9572, 0.4763, 0.5269], ["O", 0.8277, 0.1559, 0.504], ["Al", 0.094, 0.9129, 0.6375], ["Al", 0.2238, 0.7855, 0.7125], ["O", 0.7361, 0.237, 0.9007], ["Al", 0.1315, 0.4016, 0.9151], ["O", 0.3706, 0.2618, 0.5962], ["O", 0.0221, 0.8719, 0.8801], ["O", 0.3793, 0.0147, 0.6185], ["O", 0.2397, 0.7024, 0.6683], ["Al", 0.0943, 0.2552, 0.4959], ["Al", 0.1338, 0.1363, 0.5779], ["Al", 0.3139, 0.6281, 0.8624], ["O", 0.5127, 0.5203, 0.7775], ["O", 0.597, 0.9163, 0.6162], ["O", 0.0262, 0.748, 0.5183], ["O", 0.3132, 0.5045, 0.7537], ["O", 0.5982, 0.1034, 0.4642], ["Al", 0.5192, 0.8072, 0.593], ["O", 0.4362, 0.9323, 0.8044], ["O", 0.8536, 0.7008, 0.8814], ["Al", 0.1291, 0.6234, 0.9301], ["O", 0.7018, 0.0055, 0.6846], ["Al", 0.7684, 0.3406, 0.8617], ["Al", 0.6339, 0.05, 0.5955], ["O", 0.3848, 0.8352, 0.5725], ["O", 0.5613, 0.0447, 0.5513], ["Al", 0.8266, 0.0538, 0.6579]]}, "structure_after_r2scan": {"lattice_angstrom": [[11.782, 0.0, 0.0], [0.0, 11.782, 0.0], [0.0, 0.0, 33.7]], "sites_fractional": [["Ga", 0.0377, 0.0277, 0.4388], ["In", 0.2689, 0.2501, 0.4403], ["Ga", 0.0008, 0.4682, 0.4453], ["In", 0.2197, 0.706, 0.4228], ["Ga", 0.4903, 0.013, 0.4338], ["In", 0.7206, 0.2051, 0.4421], ["Ga", 0.5103, 0.5149, 0.4383], ["In", 0.7385, 0.7173, 0.4346], ["As", 0.1193, 0.3646, 0.3947], ["As", 0.3878, 0.1362, 0.3893], ["As", 0.1101, 0.8741, 0.393], ["As", 0.3941, 0.621, 0.3899], ["As", 0.6197, 0.3692, 0.3961], ["As", 0.8895, 0.1279, 0.3967], ["As", 0.6107, 0.8708, 0.3973], ["As", 0.893, 0.6125, 0.3946], ["Ga", 0.9992, 0.2515, 0.3501], ["In", 0.25, 0.9996, 0.3499], ["Ga", 0.9934, 0.7456, 0.3491], ["In", 0.2461, 0.4926, 0.3497], ["Ga", 0.509, 0.2594, 0.3483], ["In", 0.7521, 0.0002, 0.3524], ["Ga", 0.5024, 0.7546, 0.3486], ["In", 0.7495, 0.4958, 0.3506], ["As", 0.1151, 0.125, 0.3059], ["As", 0.385, 0.375, 0.3059], ["As", 0.1151, 0.625, 0.3059], ["As", 0.385, 0.875, 0.3059], ["As", 0.6151, 0.125, 0.3059], ["As", 0.885, 0.375, 0.3059], ["As", 0.6151, 0.625, 0.3059], ["As", 0.885, 0.875, 0.3059], ["Ga", 0.0, 0.0, 0.2622], ["In", 0.25, 0.25, 0.2622], ["Ga", 0.0, 0.5, 0.2622], ["In", 0.25, 0.75, 0.2622], ["Ga", 0.5, 0.0, 0.2622], ["In", 0.75, 0.25, 0.2622], ["Ga", 0.5, 0.5, 0.2622], ["In", 0.75, 0.75, 0.2622], ["As", 0.1151, 0.375, 0.2185], ["As", 0.385, 0.125, 0.2185], ["As", 0.1151, 0.875, 0.2185], ["As", 0.385, 0.625, 0.2185], ["As", 0.6151, 0.375, 0.2185], ["As", 0.885, 0.125, 0.2185], ["As", 0.6151, 0.875, 0.2185], ["As", 0.885, 0.625, 0.2185], ["Ga", 0.0, 0.25, 0.1748], ["In", 0.25, 0.0, 0.1748], ["Ga", 0.0, 0.75, 0.1748], ["In", 0.25, 0.5, 0.1748], ["Ga", 0.5, 0.25, 0.1748], ["In", 0.75, 0.0, 0.1748], ["Ga", 0.5, 0.75, 0.1748], ["In", 0.75, 0.5, 0.1748], ["As", 0.1151, 0.125, 0.1311], ["As", 0.385, 0.375, 0.1311], ["As", 0.1151, 0.625, 0.1311], ["As", 0.385, 0.875, 0.1311], ["As", 0.6151, 0.125, 0.1311], ["As", 0.885, 0.375, 0.1311], ["As", 0.6151, 0.625, 0.1311], ["As", 0.885, 0.875, 0.1311], ["Ga", 0.9969, 0.004, 0.0851], ["In", 0.2411, 0.2553, 0.087], ["Ga", 0.0056, 0.4983, 0.0897], ["In", 0.2482, 0.7486, 0.0859], ["Ga", 0.5015, 0.9973, 0.0898], ["In", 0.7483, 0.2543, 0.0848], ["Ga", 0.4987, 0.5063, 0.0871], ["In", 0.7427, 0.758, 0.0865], ["As", 0.0997, 0.3755, 0.0417], ["As", 0.3836, 0.1187, 0.0506], ["As", 0.1196, 0.8815, 0.0402], ["As", 0.3787, 0.6199, 0.0404], ["As", 0.6058, 0.3839, 0.0424], ["As", 0.8898, 0.1317, 0.0364], ["As", 0.6077, 0.8834, 0.0401], ["As", 0.8892, 0.6268, 0.0488], ["Ga", 0.9823, 0.2712, 0.9843], ["In", 0.2834, 0.9857, 0.9992], ["Ga", 0.0109, 0.7373, 0.0047], ["In", 0.272, 0.4542, 0.0006], ["Ga", 0.4827, 0.2378, 0.0022], ["In", 0.6967, 0.0643, 0.0048], ["Ga", 0.4838, 0.7575, 0.9973], ["In", 0.7835, 0.4787, 0.0065], ["O", 0.0991, 0.4224, 0.7746], ["N", 0.2373, 0.3128, 0.4994], ["O", 0.5602, 0.4457, 0.5475], ["Al", 0.0797, 0.8535, 0.5465], ["N", 0.4705, 0.9157, 0.6997], ["O", 0.093, 0.259, 0.6975], ["N", 0.2684, 0.6221, 0.5251], ["Al", 0.538, 0.2461, 0.8272], ["Al", 0.6951, 0.2341, 0.6443], ["O", 0.7313, 0.5466, 0.7135], ["Al", 0.2986, 0.9505, 0.5759], ["O", 0.6938, 0.5396, 0.6077], ["O", 0.7425, 0.3607, 0.7693], ["Al", 0.3617, 0.862, 0.8446], ["Al", 0.5176, 0.4196, 0.6812], ["O", 0.7969, 0.9657, 0.8692], ["N", 0.782, 0.0479, 0.6057], ["O", 0.2668, 0.2408, 0.7525], ["O", 0.4883, 0.888, 0.8868], ["O", 0.6142, 0.6145, 0.463], ["O", 0.5606, 0.711, 0.7421], ["O", 0.5738, 0.6711, 0.9674], ["O", 0.9811, 0.6832, 0.659], ["Al", 0.5967, 0.8737, 0.6683], ["O", 0.5931, 0.1037, 0.8393], ["O", 0.803, 0.7451, 0.7518], ["O", 0.3975, 0.0257, 0.4821], ["O", 0.1449, 0.5061, 0.6973], ["Al", 0.7405, 0.8279, 0.7907], ["Al", 0.3103, 0.3643, 0.8625], ["Al", 0.5158, 0.0947, 0.5089], ["O", 0.3009, 0.4116, 0.5606], ["N", 0.8773, 0.5881, 0.5629], ["Al", 0.9476, 0.7059, 0.7755], ["O", 0.2057, 0.8977, 0.6784], ["Al", 0.833, 0.2234, 0.7795], ["Al", 0.3849, 0.1946, 0.7202], ["Al", 0.4116, 0.382, 0.7726], ["O", 0.0428, 0.1509, 0.5372], ["Al", 0.8687, 0.9232, 0.5971], ["Al", 0.5478, 0.469, 0.8832], ["Al", 0.1199, 0.2801, 0.751], ["Al", 0.8217, 0.485, 0.7526], ["Al", 0.8866, 0.843, 0.8645], ["O", 0.5302, 0.1453, 0.7255], ["Al", 0.3454, 0.9743, 0.672], ["Al", 0.6493, 0.5832, 0.9379], ["O", 0.7175, 0.7707, 0.6777], ["O", 0.3953, 0.4897, 0.8745], ["O", 0.0762, 0.7919, 0.5964], ["Al", 0.8526, 0.5739, 0.8438], ["O", 0.6158, 0.4303, 0.9306], ["Al", 0.941, 0.2575, 0.7023], ["Al", 0.599, 0.7053, 0.5066], ["O", 0.0278, 0.5118, 0.9112], ["O", 0.3216, 0.5531, 0.612], ["Al", 0.6005, 0.4285, 0.5948], ["Al", 0.2005, 0.2358, 0.6601], ["Al", 0.4753, 0.8442, 0.7497], ["O", 0.7091, 0.3273, 0.604], ["O", 0.2749, 0.3686, 0.6576], ["N", 0.3189, 0.0704, 0.9468], ["O", 0.9379, 0.5738, 0.7481], ["O", 0.5969, 0.6169, 0.8885], ["O", 0.0957, 0.5026, 0.5368], ["O", 0.8822, 0.3878, 0.7146], ["N", 0.1067, 0.7087, 0.7514], ["Al", 0.8632, 0.7849, 0.6582], ["Al", 0.6978, 0.2921, 0.9459], ["O", 0.4886, 0.7289, 0.6387], ["N", 0.6547, 0.3389, 0.6858], ["O", 0.2687, 0.105, 0.5471], ["Al", 0.5522, 0.7545, 0.8696], ["O", 0.159, 0.9852, 0.5996], ["O", 0.4938, 0.4068, 0.6295], ["N", 0.6404, 0.9326, 0.7695], ["O", 0.6126, 0.7146, 0.5606], ["Al", 0.3795, 0.9412, 0.9236], ["O", 0.8814, 0.8066, 0.8124], ["O", 0.3475, 0.2998, 0.9821], ["N", 0.0199, 0.6929, 0.9544], ["O", 0.9225, 0.5592, 0.4861], ["O", 0.2778, 0.9061, 0.8869], ["Al", 0.7416, 0.6635, 0.5839], ["Al", 0.0817, 0.5474, 0.7417], ["O", 0.1317, 0.2144, 0.616], ["N", 0.2248, 0.8898, 0.5259], ["O", 0.9894, 0.5933, 0.8209], ["Al", 0.8321, 0.289, 0.5106], ["O", 0.0978, 0.5731, 0.6078], ["O", 0.7559, 0.7407, 0.4991], ["O", 0.4165, 0.7162, 0.8496], ["N", 0.1544, 0.1138, 0.4648], ["Al", 0.6392, 0.4452, 0.7987], ["N", 0.1027, 0.2701, 0.9496], ["Al", 0.8835, 0.6757, 0.5155], ["Al", 0.9132, 0.6098, 0.924], ["Al", 0.6959, 0.6895, 0.721], ["O", 0.5738, 0.1455, 0.6295], ["N", 0.9409, 0.9277, 0.6521], ["N", 0.4372, 0.4341, 0.4766], ["O", 0.2194, 0.4994, 0.9437], ["O", 0.8687, 0.3658, 0.5534], ["Al", 0.3399, 0.7651, 0.5251], ["O", 0.6422, 0.8154, 0.8336], ["Al", 0.2992, 0.4545, 0.7022], ["O", 0.2093, 0.6836, 0.8927], ["O", 0.4671, 0.7663, 0.4987], ["O", 0.8309, 0.3337, 0.9718], ["N", 0.8352, 0.771, 0.6045], ["Al", 0.1214, 0.6208, 0.5051], ["N", 0.3415, 0.7433, 0.7498], ["Al", 0.2279, 0.7168, 0.7871], ["Al", 0.7824, 0.4398, 0.6795], ["O", 0.278, 0.2944, 0.9046], ["O", 0.5461, 0.2952, 0.7775], ["N", 0.4288, 0.5474, 0.6913], ["O", 0.6923, 0.3215, 0.4914], ["O", 0.7587, 0.5487, 0.801], ["Al", 0.1128, 0.6028, 0.6582], ["O", 0.4262, 0.3412, 0.7157], ["Al", 0.1594, 0.8231, 0.8733], ["N", 0.6119, 0.1908, 0.9745], ["O", 0.7911, 0.5764, 0.9521], ["N", 0.6154, 0.3732, 0.8477], ["Al", 0.9332, 0.0511, 0.5186], ["O", 0.3903, 0.3071, 0.8236], ["Al", 0.2504, 0.0258, 0.498], ["N", 0.9716, 0.344, 0.485], ["O", 0.8407, 0.1867, 0.6704], ["Al", 0.8186, 0.4432, 0.5951], ["Al", 0.4376, 0.6083, 0.7435], ["Al", 0.7539, 0.1062, 0.863], ["Al", 0.9735, 0.6716, 0.601], ["Al", 0.6401, 0.0384, 0.7305], ["O", 0.8782, 0.4511, 0.6411], ["O", 0.2297, 0.593, 0.8191], ["N", 0.8191, 0.2104, 0.831], ["N", 0.3249, 0.1369, 0.6746], ["Al", 0.3307, 0.2548, 0.5434], ["O", 0.3902, 0.8553, 0.9685], ["O", 0.7377, 0.1535, 0.7461], ["Al", 0.2121, 0.545, 0.5731], ["Al", 0.3517, 0.3978, 0.612], ["O", 0.2229, 0.8197, 0.8245], ["Al", 0.3111, 0.4611, 0.5072], ["Al", 0.6359, 0.263, 0.7355], ["O", 0.9711, 0.2221, 0.7553], ["Al", 0.1088, 0.4998, 0.8218], ["O", 0.9673, 0.9613, 0.4798], ["O", 0.4686, 0.2342, 0.52], ["O", 0.958, 0.9448, 0.5555], ["Al", 0.5486, 0.3613, 0.5065], ["Al", 0.379, 0.6382, 0.6507], ["O", 0.1654, 0.4133, 0.8595], ["O", 0.8345, 0.4537, 0.8719], ["Al", 0.4215, 0.1434, 0.6286], ["O", 0.1301, 0.5823, 0.4547], ["Al", 0.5761, 0.9599, 0.8184], ["Al", 0.2582, 0.2129, 0.9471], ["Al", 0.955, 0.4642, 0.5274], ["O", 0.8262, 0.1436, 0.5047], ["Al", 0.0928, 0.8977, 0.6376], ["Al", 0.2223, 0.77, 0.7126], ["O", 0.7367, 0.2232, 0.9014], ["Al", 0.1336, 0.3901, 0.9152], ["O", 0.3703, 0.2471, 0.5961], ["O", 0.0239, 0.8597, 0.8793], ["O", 0.3767, 0.0004, 0.6184], ["O", 0.2379, 0.686, 0.6687], ["Al", 0.0932, 0.243, 0.4964], ["Al", 0.1333, 0.1217, 0.5781], ["Al", 0.3144, 0.6149, 0.8622], ["O", 0.5134, 0.5058, 0.7774], ["O", 0.5945, 0.9021, 0.6165], ["O", 0.0261, 0.7351, 0.5185], ["O", 0.3128, 0.4871, 0.7542], ["O", 0.5971, 0.0931, 0.4639], ["Al", 0.5173, 0.7924, 0.5935], ["O", 0.4372, 0.9179, 0.8037], ["O", 0.8556, 0.688, 0.8811], ["Al", 0.1308, 0.6127, 0.9302], ["O", 0.7009, 0.9919, 0.6849], ["Al", 0.7686, 0.3262, 0.8621], ["Al", 0.6329, 0.0353, 0.5956], ["O", 0.3836, 0.8215, 0.5725], ["O", 0.5608, 0.0321, 0.5512], ["Al", 0.8258, 0.0389, 0.658]]}, "definitions": "The barrier for holes is the channel's valence edge less the insulator's, and that for electrons is the insulator's conduction edge less the channel's. By our own rule, the glass's valence edge passes over one filled level for every 20 anions, which in oxides usually puts it 0.2 to 0.7 eV under the highest, and with nitrogen can put it further. Its conduction edge passes over up to as many empty levels that are spread over fewer than ten atoms.", "run_times": ["r²SCAN and HSE06 on the channel's crystal in our DFT code (8 atoms): 279 s on 16 vCPUs (AMD EPYC).", "melt, quench and vibrations of the glass with PET-MAD, 6 runs (130 atoms): 1,934 to 3,005 s each on 4 vCPUs (AMD EPYC).", "r²SCAN relaxation of the glass in our DFT code, 6 runs (130 atoms): 76 to 394 s each on 16 vCPUs (AMD EPYC, Intel Xeon).", "levels of the glass in our DFT code, once with HSE06 and twice with dielectric-dependent PBE0, 6 runs (130 atoms): 138 to 437 s each on 16 vCPUs (AMD EPYC, Intel Xeon).", "melt and quench of the insulator on the channel with PET-MAD, 10 runs (276 atoms): 1,224 to 3,676 s each on 16 vCPUs (AMD EPYC).", "r²SCAN relaxation of the stack in our DFT code, 10 runs (276 atoms): 191 to 1,202 s each on 16 vCPUs (AMD EPYC, Intel Xeon)."]}